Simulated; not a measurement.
{"formula": "Ba2CaYSe4", "space_group": "P2/m", "property": "plasma frequency and Fermi velocity", "method": {"name": "r²SCAN+rVV10", "program": "The DFT code and BoltzTraP2 26.3.1", "known_error": "In our tests on 28 metals, its plasma frequencies missed the measured ones by 13% in the median and were mostly too high, most of all in the magnets Fe and FeSn, at 1.7 and 2.6 times the measured."}, "notes": ["BoltzTraP2 interpolated the bands from 1744 irreducible k-points. The sums over the Fermi surface are at 300 K, without spin–orbit coupling. The plasma frequency is Drude's, unscreened. All electrons are taken to have one mean free path λ, which isn't calculated. Correlations that make electrons heavier are left out."], "structure": {"cell": {"a": 7.485, "b": 4.316, "c": 7.713, "beta": 108.83}, "sites": [["Ba", "1a", 0, 0, 0], ["Ba", "1e", 0.5, 0.5, 0], ["Ca", "1f", 0, 0.5, 0.5], ["Y", "1g", 0.5, 0, 0.5], ["Se", "2m", 0.2446, 0, 0.7167], ["Se", "2n", 0.2661, 0.5, 0.2846]], "relaxed_in": "r²SCAN+rVV10", "starting_structure": "a calculated one from the Alexandria database"}, "values": {"plasma_frequency_eV": 3.21, "rms_fermi_velocity_1e5_m_per_s": 6.78, "resistivity_times_mean_free_path_1e-16_ohm_m2": 32.5, "lowest_plasma_frequency_eV": 3.04, "highest_plasma_frequency_eV": 3.33, "resistivity_times_mean_free_path_along_best_axis_1e-16_ohm_m2": 30.4, "resistivity_times_mean_free_path_along_worst_axis_1e-16_ohm_m2": 36.5}, "ground_state": {"method": "r²SCAN+rVV10", "program": "dft", "energy_above_hull_meV_per_atom": 24, "magnetic_order": "none"}, "notes_on_the_results": {"notes": ["The plasma frequency is 3.33 eV along b, 3.25 at 4° from [101] and 3.04 at 5° from [10−1], with a root mean square of 3.21. On their own k-mesh, these sums have 0.25 states per eV and atom at the Fermi level.", "The resistivity times λ is 30.4 × 10⁻¹⁶ Ω m² along b, 31.2 along [101] and 36.5 at 3° from [10−1], with a harmonic mean of 32.5."]}, "run_times": {"this_property": ["r²SCAN+rVV10 single point with band energies, 7 runs (8 atoms, 200 k-points): from 16 s (bands at 99 k-points) to 40 s (bands at 1,744 k-points) on 16 vCPUs, summing to 2.5 min.", "BoltzTraP2, band interpolation and Boltzmann transport, 4 runs (8 atoms, 2 bands): from 4 s (99 irreducible k-points) to 18 s (1,744 irreducible k-points) on 4 vCPUs (Intel Xeon), summing to 32 s.", "Together these used 43 vCPU-minutes."]}}